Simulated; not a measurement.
{"formula": "La2Rh12Sb7", "space_group": "P-3", "property": "plasma frequency and Fermi velocity", "method": {"name": "r²SCAN", "program": "The DFT code and BoltzTraP2 26.3.1", "known_error": "In our tests on 28 metals, its plasma frequencies missed the measured ones by 13% in the median and were mostly too high, most of all in the magnets Fe and FeSn, at 1.7 and 2.6 times the measured."}, "notes": ["BoltzTraP2 interpolated the bands from 2066 irreducible k-points. The sums over the Fermi surface are at 300 K, without spin–orbit coupling. The plasma frequency is Drude's, unscreened. All electrons are taken to have one mean free path λ, which isn't calculated. Correlations that make electrons heavier are left out."], "structure": {"cell": {"a": 10.474, "c": 4.126}, "sites": [["La", "2d", "1/3", "2/3", 0.2549], ["Rh", "6g", 0.0625, 0.4413, 0.7493], ["Rh", "6g", 0.1205, 0.2637, 0.2571], ["Sb", "1a", 0, 0, 0], ["Sb", "6g", 0.11, 0.7094, 0.7536]], "relaxed_in": "r²SCAN", "starting_structure": "a calculated one from the Alexandria database"}, "values": {"plasma_frequency_eV": 2.12, "rms_fermi_velocity_1e5_m_per_s": 2.02, "resistivity_times_mean_free_path_1e-16_ohm_m2": 25.1, "lowest_plasma_frequency_eV": 1.9, "highest_plasma_frequency_eV": 2.51, "resistivity_times_mean_free_path_along_best_axis_1e-16_ohm_m2": 18.7, "resistivity_times_mean_free_path_along_worst_axis_1e-16_ohm_m2": 30.4}, "ground_state": {"method": "r²SCAN", "program": "dft", "energy_above_hull_meV_per_atom": 0, "magnetic_order": "none"}, "notes_on_the_results": {"notes": ["The plasma frequency is 1.90 eV in the ab plane and 2.51 along c, with a root mean square of 2.12. On their own k-mesh, these sums have 0.79 states per eV and atom at the Fermi level.", "The resistivity times λ is 30.4 × 10⁻¹⁶ Ω m² in the ab plane and 18.7 along c, with a harmonic mean of 25.1."]}, "run_times": {"this_property": ["r²SCAN single point with band energies, 13 runs (21 atoms, 144 k-points): from 16 s (bands at 38 k-points) to 4.0 min (bands at 517 k-points) on 16 vCPUs, summing to 17 min.", "BoltzTraP2, band interpolation and Boltzmann transport, 5 runs (21 atoms, 9 bands): from 3 s (38 irreducible k-points) to 20 s (2,066 irreducible k-points) on 4 vCPUs, summing to 36 s.", "Together these used 4.5 vCPU-hours."]}}